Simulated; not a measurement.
{"formula": "Cs2PS4", "space_group": "P2_1/m", "property": "orbital make-up of the electronic states", "method": {"name": "r²SCAN+rVV10, with Löwdin's projections of the states", "program": "our DFT code", "known_error": "In our tests on 61 crystals, our DFT code and VASP agreed within 0.05 eV on a centre and 1 point on a share nine times in ten, but another choice of orbitals often changes a share by 10 to 60% of itself, and typically moves a centre by 0.1 eV, or by 0.3 for an early metal's d and 0.7 for a metal's p."}, "notes": ["Our DFT code projects the states on free atoms' orbitals, made orthogonal by Löwdin's method, and our own script averages over energy, so counts and shares are approximate.", "A shell's centre is the mean energy of the middle 80% of its filled states, over all its element's atoms, and its marks are the means around their 10% and 90% points. Its count includes its share of the bonds, so a formally empty shell has one too.", "Energies are from the Fermi level, and states are counted down to −17 eV. A shell may have gaps between its marks, so its centre is a mean and needn't be a level. Weight in a distant band can pull a mark far out, and the centre too.", "Densities of states are of both spins, and are converged to about 5%, except beside narrow peaks and in dips. Those at the Fermi level are averaged over about 0.1 eV, so beside a steep edge they take in its tail.", "The empty d shell of Cs isn't projected on, though those of Ca, Sr and Ba are. So the other atoms' figures take in part of that weight, and can read up to about a fifth higher than they would beside one of those three.", "The rest of the states lies in shells that aren't named, such as most elements' outer s, or in no orbital, as between the atoms. Most metals' empty p shells aren't projected on, so their neighbours' counts and shares take in part of that weight.", "These states are calculated without spin–orbit coupling, which would split Cs 5p."], "caution": "The crystal's structure or ground state is in some doubt; see the notes after the results.", "structure": {"cell": {"a": 7.44, "b": 5.801, "c": 11.548, "beta": 100.96}, "sites": [["Cs", "2e", 0.2296, 0.25, 0.4784], ["Cs", "2e", 0.2925, 0.25, 0.9391], ["P", "2e", 0.7272, 0.25, 0.7742], ["S", "2e", 0.826, 0.25, 0.9464], ["S", "2e", 0.9258, 0.25, 0.6772], ["S", "4f", 0.4694, 0.0056, 0.2754]], "relaxed_in": "r²SCAN+rVV10", "starting_structure": "a calculated one from the Alexandria database"}, "values": {"filled_shells": {"Cs 5p": {"electrons_per_atom": 6.0, "centre_eV": -7.8, "lower_mark_eV": -8.2, "upper_mark_eV": -7.3}, "P 3p": {"electrons_per_atom": 2.8, "centre_eV": null, "lower_mark_eV": null, "upper_mark_eV": -4.3}, "S 3p": {"electrons_per_atom": 4.7, "centre_eV": -2.17, "lower_mark_eV": -5.9, "upper_mark_eV": -0.6}}, "states_at_the_fermi_level_per_eV_per_atom": 0.08, "mean_states_per_eV_per_atom_in_ranges_from_the_fermi_level": {"−1.5 to 0 eV": 0.7, "−0.3 to 0 eV": 0.12, "0 to 0.3 eV": 0.082, "0 to 1.5 eV": 0.095}, "shares_at_the_fermi_level_percent": {"S 3p": 93, "P 3p": 1, "the rest": 6}, "states_at_the_fermi_level_per_eV_per_atom_of_its_element": {"P 3p": 0.007, "S 3p": 0.13}}, "ground_state": {"method": "r²SCAN+rVV10", "program": "our DFT code", "energy_above_hull_meV_per_atom": 121, "magnetic_order": "none"}, "notes_on_the_results": {"notes": ["Part of P 3p lies far down, among the s bands, which pull its lower mark down to −13.0 eV, and can pull its centre too, which comes out at −7.66 eV, so neither is given as a value.", "Within 1.5 eV of the Fermi level the density of states, per eV and atom and averaged over about 0.1 eV, is highest (1.30) at the lower end of that range. Within 1.5 eV of the Fermi level it is lowest (0.000) at the upper end of that range.", "The remaining notes are on the crystal's structure and ground state.", "The crystal's relaxation moved far from the starting structure."]}, "run_times": {"this_property": ["Our DFT code, r²SCAN+rVV10 single point with density of states (14 atoms, 90 k-points, 648-point k-mesh for the density of states): 91 s on 16 vCPUs (Intel Xeon)."]}}